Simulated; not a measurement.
{"formula": "LaAuIn2", "space_group": "Cmcm", "property": "plasma frequency and Fermi velocity", "method": {"name": "r²SCAN", "program": "The DFT code and BoltzTraP2 26.3.1", "known_error": "In our tests on 28 metals, its plasma frequencies missed the measured ones by 13% in the median and were mostly too high, most of all in the magnets Fe and FeSn, at 1.7 and 2.6 times the measured."}, "notes": ["BoltzTraP2 interpolated the bands from 478 irreducible k-points. The sums over the Fermi surface are at 300 K, without spin–orbit coupling. The plasma frequency is Drude's, unscreened. All electrons are taken to have one mean free path λ, which isn't calculated. Correlations that make electrons heavier are left out."], "values": {"plasma_frequency_eV": 3.2, "rms_fermi_velocity_1e5_m_per_s": 4.66, "resistivity_times_mean_free_path_1e-16_ohm_m2": 26.6, "lowest_plasma_frequency_eV": 3.01, "highest_plasma_frequency_eV": 3.51, "resistivity_times_mean_free_path_along_best_axis_1e-16_ohm_m2": 23.6, "resistivity_times_mean_free_path_along_worst_axis_1e-16_ohm_m2": 31.8}, "structure": {"cell": {"a": 4.793, "b": 11.162, "c": 7.385}, "sites": [["La", "4c", 0, 0.0854, 0.25], ["Au", "4c", 0, 0.7964, 0.25], ["In", "8f", 0, 0.3698, 0.0498]], "relaxed_in": "r²SCAN", "starting_structure": "a calculated one from the Alexandria database"}, "ground_state": {"method": "r²SCAN", "program": "dft", "energy_above_hull_meV_per_atom": 19, "magnetic_order": "none"}, "notes_on_the_results": {"notes": ["The plasma frequency is 3.51 eV along b, 3.04 along c and 3.01 along a, with a root mean square of 3.20. On their own k-mesh, these sums have 0.45 states per eV and atom at the Fermi level.", "The resistivity times λ is 23.6 × 10⁻¹⁶ Ω m² along b, 25.6 along c and 31.8 along a, with a harmonic mean of 26.6."]}, "run_times": {"this_property": ["r²SCAN single point with band energies (8 atoms, 240 k-points, bands at 90 k-points): 27 s on 4 vCPUs (Intel Xeon).", "r²SCAN single point with band energies, 4 runs (8 atoms, 240 k-points): from 11 s (bands at 192 k-points) to 37 s (bands at 478 k-points) on 16 vCPUs, summing to 84 s.", "BoltzTraP2, band interpolation and Boltzmann transport, 3 runs (8 atoms, 5 bands): from 5 s (90 irreducible k-points) to 7 s (478 irreducible k-points) on 4 vCPUs (AMD EPYC), summing to 17 s.", "Together these used 25 vCPU-minutes."]}}